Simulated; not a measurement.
{"formula": "Ca(N3)2·2H2O", "space_group": "P2_1/c", "property": "lattice thermal conductivity", "of": {"temperature_K": 600}, "method": {"name": "the phonons' Boltzmann equation with three-phonon, four-phonon and isotope scattering, and wave-like tunnelling between branches, on forces from r²SCAN+rVV10", "program": "The DFT code, phono3py 4.13 and FourPhonon 1.3, with our own scripts for the force constants", "known_error": "In our tests near 300 K, some in PBEsol, crystals that were too anharmonic for this method or had imaginary modes came out at 0.3 to 4 times the measured value."}, "notes": ["An element's sites are numbered in the order in which the structure lists them.", "Wavevectors q are in the reciprocal axes of the conventional cell.", "The remaining notes are on the crystal's structure and ground state.", "r²SCAN makes azides too stable beside N₂. So an azide can seem stable though the real one would release energy by giving off N₂.", "The gap in r²SCAN+rVV10 is typically 20 to 30% too narrow, by our tests."], "caution": "Some of these results are doubtful; see the notes after them.", "structure": {"cell": {"a": 7.819, "b": 6.017, "c": 11.688, "beta": 111.74}, "sites": [["Ca", "4e", 0.1693, 0.2465, 0.4879], ["O", "4e", 0.0111, 0.0883, 0.6168], ["O", "4e", 0.1361, 0.5822, 0.6108], ["N", "4e", 0.2015, 0.5727, 0.3546], ["N", "4e", 0.3214, 0.1124, 0.3404], ["N", "4e", 0.3599, 0.6027, 0.373], ["N", "4e", 0.3583, 0.5846, 0.0992], ["N", "4e", 0.4816, 0.1003, 0.3707], ["N", "4e", 0.486, 0.1261, 0.1093], ["H", "4e", 0.0743, 0.7013, 0.8718], ["H", "4e", 0.0898, 0.0423, 0.7012], ["H", "4e", 0.1881, 0.5215, 0.6952], ["H", "4e", 0.229, 0.6942, 0.6089]], "relaxed_in": "r²SCAN+rVV10", "starting_structure": "a measured one from the Crystallography Open Database"}, "values": {"conductivity_W_per_m_K": null}, "ground_state": {"method": "r²SCAN+rVV10", "program": "dft", "energy_above_hull_meV_per_atom": 239, "magnetic_order": "none"}, "notes_on_the_results": {"notes": ["The conductivity isn't settled, since the calculation gives its phonons a mean width of 23.0% of their frequencies, counting none as over 100%, which is too wide for the method, whose limit is 8%. That width may be the method's error, since the crystal has stiff bonds, with phonons up to 3350 cm⁻¹, and where such bonds swing, as in a molecular ion, this method can overstate four-phonon scattering. Without four-phonon scattering, whose calculated rates are unsure once they are so high, the mean width would be 4.0%. The fitted force constants give no imaginary phonon.", "Much of the heat would pass by tunnelling between modes, which this method overestimates in a crystal of weakly bound layers, chains or molecules. The solution itself came to 1.58 W/(m K), as a mean over directions. That and the figures below may be far off, and count as no values. In our tests, crystals that were too anharmonic mostly came out at 0.4 to 0.9 times their measured conductivities, but CuI at 4 times. The force constants were fitted to the forces in 70 randomly displaced supercells, with Born charges found by perturbation theory with r²SCAN.", "By direction, the solution came to 2.10 W/(m K) along a, 1.30 along b and 1.20 along c, and its principal values are 1.20, 1.30 and 2.24. The lowest lies along c. The lowest isn't settled, since much of it is tunnelling between modes, which this method overestimates across weakly bound layers or chains.", "The heat capacity is 3.05 MJ/(m³ K). In displacements as large as classical thermal motion's, the cubic forces are 25% of the harmonic ones. The strongest bonds set that figure, which says little of a loosely held atom. Over all the modes, most of which carry little heat, the phonons' widths are on average 23.0% of their frequencies, and would be 4.0% without four-phonon scattering. Four-phonon collisions make 39% of the scattering of those that carry the heat.", "Half of the heat is carried by phonons below 58 cm⁻¹, and nine tenths below 118, in a spectrum that reaches 3350 and whose widest gap runs from 2277 to 3094. Half is carried by free paths of over 6.0 nm, in modes that hold 0.43% of the heat capacity. Half is carried by phonons that are faster than 3.3 km/s, and half by those that live longer than 1.5 ps. These medians follow whichever modes still carry the heat, so more scattering can raise them.", "By frequency, 23% of the heat is carried below 40 cm⁻¹, and from there, in steps of 20 cm⁻¹, the shares are 28, 29, 9, 2, 3, 1 and 1%, with 4% above 180. By branch, counted from the lowest at each wavevector, the first 6 carry 22, 28, 10, 13, 15 and 0%, and the other 150 together 12%.", "These are the 8 modes with the largest shares of the heat on this mesh of 75 wavevectors, each with its number of equivalent wavevectors, its frequency, speed and lifetime, and their joint share: branch 5 at q = (0, 0, 1/3), ×2, 57 cm⁻¹, 5.4 km/s, 2.1 ps, 5.2%; branch 3 at q = (0, 1/5, 0), ×2, 63 cm⁻¹, 5.2 km/s, 1.8 ps, 4.6%; branch 2 at q = (0, 0, 1/3), ×2, 27 cm⁻¹, 2.6 km/s, 7.9 ps, 4.6%; branch 5 at q = (0, 1/5, 1/3), ×4, 76 cm⁻¹, 4.4 km/s, 1.4 ps, 4.2%; branch 4 at q = (1/5, 0, −1/3), ×2, 62 cm⁻¹, 6.0 km/s, 1.4 ps, 4.0%; branch 2 at q = (0, 1/5, 0), ×2, 42 cm⁻¹, 3.7 km/s, 3.0 ps, 4.0%; branch 2 at q = (1/5, 0, −1/3), ×2, 37 cm⁻¹, 3.6 km/s, 3.5 ps, 3.8%; branch 4 at q = (1/5, 0, 0), ×2, 68 cm⁻¹, 7.0 km/s, 0.98 ps, 3.4%. The modes nearest Γ also stand for the longer waves that the mesh misses, so their shares, and those of the lowest frequencies, depend on the mesh. The four-phonon rates are sampled at random, so the lifetime and share of a mode that is scattered mostly that way can be far off.", "It would be 34% higher without four-phonon scattering, the same with one isotope of each element, and the same by relaxation times. Tunnelling between modes gives 70% of it, or 1.1 W/(m K), which is left out of the shares of the heat above. Our own correction for the longest sound waves, which phono3py's mesh samples poorly, gives 8% of the conductivity. In grains of 100 nm, whose walls scatter every phonon, it is 1.54 W/(m K), or 97% as much. That includes 1.1 W/(m K) of tunnelling, which was calculated again with the walls' scattering added to the modes' widths. Of the heat in those grains, tunnelling aside, half is carried below 61 cm⁻¹ and nine tenths below 122, and the lowest three branches carry 59%. Tunnelling isn't calculated again for the mean values without four-phonon scattering and with one isotope of each element, but is held at 1.1 W/(m K).", "By the fitted force constants, the lowest optical mode at Γ is 52 cm⁻¹, moving the atoms mostly along b, with 55% of its kinetic energy on N (12% on N6 and 11% on N4), 27% on Ca and 17% on O; and the lowest mode of the waves that double the cell, at q = (0, 0, 1/2), is 34 cm⁻¹, moving the atoms mostly along b, with 54% of its kinetic energy on N (10% on N4), 26% on Ca and 19% on O. Under 40 cm⁻¹ the fit can be off by tens of cm⁻¹, and can hide a weak instability. A mode can be low because its atoms are heavy, so these shares needn't show which atom is held most loosely.", "At 600 K its phonons are strongly damped. Heat then also shifts their frequencies, which is left out, and can change the value by a third or more. The widths and the four-phonon share may be too high, and the conductivity too low, since the crystal has stiff bonds, with phonons up to 3350 cm⁻¹, and where such bonds swing, as in a molecular ion, this method can overstate four-phonon scattering. Hydrogen's zero-point motion is large, and its effect on the force constants is left out. In our test, r²SCAN gave LiH 1.5 times its measured conductivity, and NaH 3 times a pressed pellet's.", "A separate calculation of its harmonic spectrum, by frozen waves, found no imaginary mode at its own wavevectors."]}, "run_times": {"this_property": ["Drawing of randomly displaced supercells: 7 s on 4 vCPUs (AMD EPYC).", "r²SCAN+rVV10 single point, 74 runs: from 7 s (156 atoms, 2 k-points) to 85 s (260 atoms, 4 k-points) on 16 vCPUs, summing to 28 min.", "r²SCAN DFPT permittivity and Born charges with their ground state (52 atoms, 24 k-points, further k-points of its own for the field's response): 24 s on 16 vCPUs (Intel Xeon).", "phono3py and FourPhonon, phonon Boltzmann transport with three-phonon scattering and randomly sampled four-phonon processes, after a fit of force constants to given forces (52 atoms, 75 three-phonon q-points): 22 min on 16 vCPUs (AMD EPYC).", "Together these used 14 vCPU-hours."]}}